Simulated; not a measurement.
{"formula": "CsNiPO4·6H2O", "space_group": "F-43m", "property": "phonon spectrum", "method": {"name": "harmonic phonons by finite displacements in r²SCAN+U", "program": "Our DFT code for the forces and phonopy 4.13 for the interpolation, with our own scripts for the force constants and sums", "known_error": "In our tests of r²SCAN, 11 of 136 crystals with a measured structure had an imaginary mode, and in 7 crystals whose lowest mode was at 20i to 73i cm⁻¹, VASP's lay within 9 cm⁻¹ of it."}, "notes": ["The force constants are from frozen waves at 3 distinct wavevectors, on a superlattice that is at least 14 Å across.", "The LO–TO splitting is from Born charges and ε∞ found by perturbation theory in our DFT code with PBEsol+U, on the crystal as relaxed in PBEsol+U, with a U of 6.2 eV on Ni, so the longitudinal modes and the highest frequency are less sure than the rest.", "The zone's boundary is listed only where a wave doubles the cell.", "The dispersion's lines are in the reciprocal axes of the conventional cell, and run from Γ up to the wave that doubles the primitive cell. A point with * is interpolated, which is least sure for the lowest branches, and can make a real mode imaginary. At ζ = 0 the longitudinal modes have their shift for that direction.", "A negative frequency is an imaginary one.", "The remaining notes are on the crystal's structure and ground state.", "In our tests on oxides of divalent Mn or Ni, the gap in r²SCAN with a U was mostly too narrow, by up to 1.8 eV.", "r²SCAN+U can choose the wrong magnetic order, or give one to a crystal that really has none."], "caution": "Some of these results are doubtful; see the notes after them.", "structure": {"cell": {"a": 9.995}, "sites": [["Cs", "4a", 0, 0, 0], ["Ni", "4c", 0.25, 0.25, 0.25], ["H", "48h", 0.1917, 0.1917, 0.5103], ["P", "4b", 0.5, 0.5, 0.5], ["O", "16e", 0.5893, 0.5893, 0.5893], ["O", "24g", 0.0446, 0.25, 0.25]], "relaxed_in": "r²SCAN+U (U = 2.4 eV on Ni)", "starting_structure": "a calculated one from the Materials Cloud three-dimensional crystals database, as copied in the data set Massive Atomic Diversity"}, "values": {"has_imaginary_modes": true, "most_imaginary_frequency_cm-1": -103, "most_imaginary_at": "L", "highest_frequency_cm-1": 3395, "optical_frequencies_at_gamma_cm-1": [-88, -88, -88, 23, 23, 23, 101, 101, 101, 109, 109, 109, 182, 182, 182, 285, 285, 285, 302, 302, 320, 320, 320, 399, 399, 399, 425, 468, 468, 559, 559, 559, 667, 667, 667, 781, 781, 781, 783, 838, 838, 838, 902, 902, 902, 925, 931, 931, 961, 961, 961, 992, 992, 992, 1619, 1619, 1642, 1642, 1642, 1717, 3125, 3125, 3125, 3130, 3130, 3140, 3140, 3140, 3240, 3240, 3240, 3321], "frequencies_at_zone_boundary_cm-1": {"L": [-103, -87, -87, -23, -23, 28, 28, 42, 78, 118, 118, 131, 162, 162, 186, 191, 191, 193, 240, 240, 281, 308, 308, 318, 339, 339, 406, 406, 407, 421, 457, 457, 560, 560, 574, 661, 682, 682, 758, 758, 814, 816, 830, 869, 869, 886, 902, 902, 904, 919, 919, 945, 945, 975, 996, 996, 1052, 1627, 1627, 1635, 1635, 1670, 1687, 3125, 3129, 3129, 3130, 3130, 3142, 3142, 3213, 3238, 3238, 3238, 3382], "X": [-95, -95, -84, -40, -40, 32, 32, 37, 95, 133, 133, 163, 163, 171, 186, 196, 196, 196, 218, 256, 256, 304, 304, 314, 339, 371, 380, 416, 420, 420, 432, 472, 558, 558, 581, 664, 687, 687, 748, 748, 827, 830, 861, 861, 863, 870, 899, 900, 916, 916, 919, 930, 930, 988, 1005, 1005, 1037, 1620, 1644, 1644, 1645, 1649, 1684, 3126, 3129, 3129, 3130, 3141, 3141, 3151, 3195, 3231, 3239, 3239, 3395]}, "dispersion_cm-1": {"(ζ, 0, 0)": {"ζ = 0": [-88, -88, -88, 0, 0, 0, 23, 23, 44, 101, 101, 101, 109, 109, 109, 182, 182, 196, 285, 285, 285, 302, 302, 320, 320, 357, 399, 399, 402, 425, 468, 468, 559, 559, 565, 667, 667, 667, 781, 781, 783, 807, 838, 838, 838, 902, 902, 902, 925, 931, 931, 961, 961, 964, 992, 992, 1040, 1619, 1619, 1642, 1642, 1643, 1717, 3125, 3125, 3125, 3130, 3130, 3140, 3140, 3195, 3240, 3240, 3320, 3321], "ζ = 1/2*": [-93, -93, -86, -35, -35, 30, 30, 37, 76, 119, 119, 137, 140, 145, 145, 181, 181, 198, 248, 273, 273, 311, 311, 311, 345, 345, 390, 410, 410, 421, 454, 469, 558, 558, 573, 665, 675, 675, 764, 764, 801, 818, 846, 850, 850, 892, 908, 908, 910, 917, 926, 944, 944, 979, 1001, 1001, 1038, 1619, 1628, 1643, 1643, 1646, 1703, 3127, 3127, 3127, 3128, 3139, 3140, 3140, 3195, 3239, 3239, 3259, 3374], "ζ = 1": [-95, -95, -84, -40, -40, 32, 32, 37, 95, 133, 133, 163, 163, 171, 186, 196, 196, 196, 218, 256, 256, 304, 304, 314, 339, 371, 380, 416, 420, 420, 432, 472, 558, 558, 581, 664, 687, 687, 748, 748, 827, 830, 861, 861, 863, 870, 899, 900, 916, 916, 919, 930, 930, 988, 1005, 1005, 1037, 1620, 1644, 1644, 1645, 1649, 1684, 3126, 3129, 3129, 3130, 3141, 3141, 3151, 3195, 3231, 3239, 3239, 3395]}, "(ζ, ζ, 0)": {"ζ = 0": [-88, -88, -88, 0, 0, 0, 23, 23, 44, 101, 101, 101, 109, 109, 109, 182, 182, 196, 285, 285, 285, 302, 302, 320, 320, 357, 399, 399, 402, 425, 468, 468, 559, 559, 565, 667, 667, 667, 781, 781, 783, 807, 838, 838, 838, 902, 902, 902, 925, 931, 931, 961, 961, 964, 992, 992, 1040, 1619, 1619, 1642, 1642, 1643, 1717, 3125, 3125, 3125, 3130, 3130, 3140, 3140, 3195, 3240, 3240, 3320, 3321], "ζ = 1/2*": [-98, -91, -86, -17, 21, 25, 35, 37, 64, 119, 143, 146, 156, 158, 169, 179, 185, 197, 240, 258, 264, 302, 309, 325, 343, 346, 397, 402, 418, 419, 457, 458, 552, 561, 580, 663, 680, 683, 757, 758, 814, 819, 838, 860, 868, 885, 902, 905, 906, 917, 921, 941, 943, 977, 996, 1007, 1042, 1625, 1628, 1635, 1645, 1659, 1692, 3126, 3128, 3129, 3130, 3132, 3142, 3143, 3207, 3236, 3238, 3244, 3382], "ζ = 7/12*": [-98, -90, -87, -24, 24, 27, 36, 39, 68, 123, 150, 155, 163, 166, 173, 180, 186, 194, 239, 251, 260, 299, 307, 322, 345, 355, 392, 403, 418, 421, 454, 458, 551, 560, 583, 663, 682, 686, 753, 754, 821, 821, 838, 865, 873, 882, 899, 902, 903, 920, 921, 938, 939, 981, 998, 1008, 1040, 1627, 1627, 1637, 1646, 1662, 1686, 3126, 3128, 3130, 3130, 3133, 3143, 3145, 3209, 3230, 3238, 3242, 3386], "ζ = 1": [-95, -95, -84, -40, -40, 32, 32, 37, 95, 133, 133, 163, 163, 171, 186, 196, 196, 196, 218, 256, 256, 304, 304, 314, 339, 371, 380, 416, 420, 420, 432, 472, 558, 558, 581, 664, 687, 687, 748, 748, 827, 830, 861, 861, 863, 870, 899, 900, 916, 916, 919, 930, 930, 988, 1005, 1005, 1037, 1620, 1644, 1644, 1645, 1649, 1684, 3126, 3129, 3129, 3130, 3141, 3141, 3151, 3195, 3231, 3239, 3239, 3395]}, "(ζ, ζ, ζ)": {"ζ = 0": [-88, -88, -88, 0, 0, 0, 23, 23, 44, 101, 101, 101, 109, 109, 109, 182, 182, 196, 285, 285, 285, 302, 302, 320, 320, 357, 399, 399, 402, 425, 468, 468, 559, 559, 565, 667, 667, 667, 781, 781, 783, 807, 838, 838, 838, 902, 902, 902, 925, 931, 931, 961, 961, 964, 992, 992, 1040, 1619, 1619, 1642, 1642, 1643, 1717, 3125, 3125, 3125, 3130, 3130, 3140, 3140, 3195, 3240, 3240, 3320, 3321], "ζ = 1/4*": [-96, -87, -87, -19, -19, 26, 26, 37, 58, 110, 110, 121, 140, 140, 142, 181, 181, 198, 260, 260, 283, 313, 313, 325, 325, 337, 403, 403, 406, 423, 462, 462, 560, 560, 570, 664, 674, 674, 769, 769, 797, 812, 836, 851, 851, 895, 907, 907, 913, 923, 923, 953, 953, 971, 995, 995, 1046, 1622, 1622, 1640, 1640, 1652, 1706, 3125, 3127, 3127, 3130, 3130, 3141, 3141, 3201, 3239, 3239, 3267, 3366], "ζ = 1/2": [-103, -87, -87, -23, -23, 28, 28, 42, 78, 118, 118, 131, 162, 162, 186, 191, 191, 193, 240, 240, 281, 308, 308, 318, 339, 339, 406, 406, 407, 421, 457, 457, 560, 560, 574, 661, 682, 682, 758, 758, 814, 816, 830, 869, 869, 886, 902, 902, 904, 919, 919, 945, 945, 975, 996, 996, 1052, 1627, 1627, 1635, 1635, 1670, 1687, 3125, 3129, 3129, 3130, 3130, 3142, 3142, 3213, 3238, 3238, 3238, 3382]}}, "density_of_states": {"bin_width_cm-1": 200, "percent_of_modes": [18, 12, 11, 7, 20, 3, 0, 0, 8, 0, 0, 0, 0, 0, 0, 10, 6], "percent_imaginary": 5.9}, "mean_frequency_cm-1": null, "zero_point_energy_meV_per_atom": null, "vibrational_entropy_J_per_K_mol_atoms": null, "isochoric_heat_capacity_J_per_K_mol_atoms": null}, "ground_state": {"method": "r²SCAN+U", "program": "our DFT code", "energy_above_hull_meV_per_atom": 0, "magnetic_order": "ferromagnetic", "kind_of_order_is_decided_in_this_method": false}, "notes_on_the_results": {"notes": ["There are imaginary modes at 3 of the 3 wavevectors that were calculated. The lowest calculated mode is 103i cm⁻¹ at L. It has 99% of its kinetic energy on O, and moves the atoms mostly across the wavevector. O moves furthest. So the crystal would distort at 0 K, unless zero-point motion prevents it. Heat can make such a structure stable, which harmonic phonons can't show.", "The optical frequencies at Γ are without the shift of the longitudinal modes, which takes none above the highest.", "The sums over the modes don't count as values, since they need every mode to be real. With every imaginary mode, which is 5.9% of all, taken as a real one of the same size, the sums over the zone give a mean frequency of 1010 cm⁻¹, a zero-point energy of 187.9 meV per atom, and at 298 K an entropy of 15.1 and a heat capacity of 12.1 J/(K·mol of atoms). The lowest gap in the spectrum runs from 95 to 101 cm⁻¹.", "The forces are those of its calculated ferromagnetic order at 0 K.", "The remaining notes are on the crystal's structure and ground state.", "The magnetic order is undecided, since the lowest states are too close to rank with confidence. The spins lie 7.1 Å or more apart and hardly couple, so they would be paramagnetic at all but the lowest temperatures.", "The gap depends on the order: in r²SCAN+U and on the same k-points, another state, with opposed spins and no net moment, has a gap that is 0.05 eV wider."]}, "run_times": {"this_property": ["Our DFT code, r²SCAN+U single point (25 atoms, 4×4×4 k-mesh, spin-polarised): 21 s on 4 vCPUs (AMD EPYC).", "Our DFT code, r²SCAN+U single point, 38 runs (spin-polarised): from 14 s (25 atoms, 4×4×4 k-mesh) to 32 s (50 atoms, 32 k-points) on 16 vCPUs (AMD EPYC), summing to 16 min.", "Our DFT code, PBEsol+U single point (25 atoms, 4×4×4 k-mesh, spin-polarised): 12 s on 4 vCPUs (AMD EPYC).", "Our DFT code, PBEsol+U relaxation, 2 runs (25 atoms, spin-polarised): 11 s (4×4×4 k-mesh, 7 steps) and 11 s (6×6×6 k-mesh, 2 steps) on 16 vCPUs (AMD EPYC).", "Our DFT code, PBEsol+U single point with band energies, 2 runs (25 atoms, 6×6×6 k-mesh, spin-polarised): 8 s (bands at 21 k-points) and 10 s (bands at 16 k-points) on 16 vCPUs (AMD EPYC).", "Our DFT code, PBEsol+U DFPT permittivity and Born charges with their ground state (25 atoms, 4×4×4 k-mesh, further k-points of its own for the field's response, spin-polarised): 16 s on 16 vCPUs (AMD EPYC).", "phonopy, phonon spectrum and thermal properties from given force constants (25 atoms): 4 s on 4 vCPUs (AMD EPYC).", "phonopy, phonon density of states from given force constants (25 atoms): 3 s on 4 vCPUs (AMD EPYC).", "phonopy, phonon dispersion from given force constants (25 atoms): 2 s on 4 vCPUs (AMD EPYC).", "Together these used 4.5 vCPU-hours."]}}